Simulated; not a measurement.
{"formula": "Fe14NiIr", "space_group": "Cmmm", "property": "Bader charges", "method": {"name": "r²SCAN, with Bader's analysis of the density", "program": "our DFT code", "known_error": "In our tests on over 100 crystals, our DFT code's and VASP's mean charges of an element differed by 0.01 e in the median, and by about 0.3 e at most, in perchlorates, where our DFT code's match a calculation with all the electrons."}, "notes": ["Sites are numbered by element in the order of the structure's list, and are given only where an element's atoms differ by 0.05 e or more.", "A Bader charge is not an oxidation state: in a salt it's usually smaller, and in an alloy it also counts how the atoms share the space.", "Our own script averages the atoms' charges, and gives any maximum of the density on a bond between two like atoms of a non-metal or metalloid to those atoms.", "Electrons between the atoms, as in an electride, count as an atom's unless the density has a maximum there.", "The values leave out spin–orbit coupling.", "The remaining notes are on the crystal's structure and ground state.", "r²SCAN puts the magnetic metals Cr, Fe and Co too low in energy beside many of their compounds, so one that has been made can seem unstable, most of all where that element is among its competing phases.", "The magnetic orders were compared without spin–orbit coupling, which is strong on Ir, and can change which is lowest.", "r²SCAN can give a metal moments that are too large, or that the real one lacks, and can choose the wrong order."], "values": {"mean_charges_e": {"Fe": 0.11, "Ni": -0.29, "Ir": -1.24}, "charges_of_unlike_sites_e": {"Fe1": -0.01, "Fe2": -0.03, "Fe3": 0.04, "Fe4": 0.32, "Fe5": 0.06, "Fe6": 0.16}, "mean_basin_volumes_Å3": {"Fe": 11.5, "Ni": 12.3, "Ir": 18.3}}, "structure": {"cell": {"a": 5.745, "b": 8.192, "c": 8.121}, "sites": [["Fe", "2a", 0, 0, 0], ["Fe", "2b", 0.5, 0, 0], ["Fe", "4e", 0.25, 0.25, 0], ["Fe", "4f", 0.25, 0.25, 0.5], ["Fe", "8n", 0, 0.2498, 0.2489], ["Fe", "8o", 0.2529, 0, 0.2451], ["Ni", "2c", 0.5, 0, 0.5], ["Ir", "2d", 0, 0, 0.5]], "relaxed_in": "r²SCAN", "starting_structure": "a calculated one from the Alexandria database"}, "ground_state": {"method": "r²SCAN", "program": "our DFT code", "energy_above_hull_meV_per_atom": 8, "magnetic_order": "ferromagnetic"}, "run_times": {"this_property": ["Our DFT code, r²SCAN single point with Bader charges (16 atoms, 1,024 k-points, spin-polarised): 3.7 min on 16 vCPUs (Intel Xeon)."]}}